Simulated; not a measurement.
{"formula": "CePt2Sn2", "space_group": "P4/nmm", "property": "magnetic moments under pressure", "method": {"name": "r²SCAN, from cells of slightly less and more volume with the shape and atoms relaxed, at 0 K", "program": "dft", "known_error": "In our tests of r²SCAN on three strongly magnetic metals, the net moment's fall with pressure was within 12% of the measured one in two of them, but three times too small in YFe₂, and in 29 crystals whose d ln m/d ln V was 1 or more, another meta-GGA found no magnetic order in half, and typically differed by a factor of two in the rest."}, "notes": ["The values leave out spin–orbit coupling.", "The remaining notes are on the crystal's structure and ground state.", "A real form can lie above another if it is made at high pressure or temperature. DFT can also misrank two forms, as r²SCAN puts rutile above anatase, and hcp Co above bcc.", "r²SCAN leaves the 4f electron of trivalent Ce at the Fermi level, which can make an insulator a metal. A partly filled 4f shell has several states in r²SCAN, and a calculation can end in one that is up to 0.1 eV per atom above the lowest.", "r²SCAN can give a metal moments that are too large, or that the real one lacks, and can choose the wrong order."], "caution": "Some of these results are doubtful; see the notes after them.", "structure": {"origin_choice": 2, "cell": {"a": 4.605, "c": 10.615}, "sites": [["Ce", "2c", 0.25, 0.25, 0.2419], ["Pt", "2a", 0.75, 0.25, 0], ["Pt", "2c", 0.25, 0.25, 0.6275], ["Sn", "2b", 0.75, 0.25, 0.5], ["Sn", "2c", 0.25, 0.25, 0.8724]], "relaxed_in": "r²SCAN", "starting_structure": "a measured one from the Crystallography Open Database"}, "values": {"log_moment_slope_with_log_volume": null, "hydrostatic_bulk_modulus_GPa": null}, "ground_state": {"method": "r²SCAN", "program": "dft", "energy_above_hull_meV_per_atom": 23, "magnetic_order": "ferromagnetic", "kind_of_order_is_decided_in_this_method": false}, "notes_on_the_results": {"notes": ["Under pressure the energy jumps in a strained cell, as it does where the electrons end in another state, so the numbers that follow may be far off, and don't count as results. With 2% less and more volume (steps of 0.02 in ln V), and the shape and atoms relaxed, in the same magnetic order, the pressure changes by +2.46 and −2.11 GPa, which is a bulk modulus of 114 GPa. Each 1% of volume changes a by 0.65% and c by −0.29%. The integral of the spin density's size, which is 0.24 μB per atom, changes by −0.79% when squeezed and by −0.83% when stretched. Those make no single slope, as where the spin state changes. The squeezed side alone gives a d ln m/d ln V of 0.39 and the stretched side −0.42, and neither counts as a result.", "A small strain leads to a lower energy, so the structure may be unstable, and these results are for it with its symmetry kept.", "The remaining notes are on the crystal's structure and ground state.", "The crystal lies 23 meV per atom above another structure of this formula, one built by analogy in space group P2_1/m.", "The magnetic order is undecided, since the lowest states are too close to rank with confidence."]}, "run_times": {"this_property": ["r²SCAN relaxation in a fixed cell, 7 runs (10 atoms, 384 k-points, spin-polarised): from 84 s (3 steps) to 3.0 min (4 steps) on 16 vCPUs (AMD EPYC), summing to 15 min."]}}